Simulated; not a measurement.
{"formula": "C2H5KN3O4PS", "space_group": "P-1", "property": "vacancy", "of": {"defect": "C vacancy", "site": ["C", "2i", 0.2878, 0.498, 0.3558], "ends_as": "another defect, in which one N atom has moved into the empty site", "charge": 0}, "method": {"name": "r²SCAN+rVV10 supercell, relaxed in a fixed cell", "program": "dft", "known_error": "In 25 pure metals the vacancy's energy was 0.3 eV from the measured one on average and up to 1.1 eV off, and five vacancies other than O's in compounds with a gap were 0.2 to 1.1 eV too low; no alloy or metallic compound was checked, and of magnetic compounds only two oxides, whose O vacancies were 0.3 and 0.9 eV too high."}, "notes": ["It is in a supercell of 102 atoms that repeats every 10.0 Å.", "Only the neutral defect was calculated, though in a crystal with a gap a charged one may cost less.", "An element's sites are numbered in the order in which the structure lists them.", "The remaining notes are on the crystal's structure and ground state.", "The gap in r²SCAN+rVV10 is typically 20 to 30% too narrow, by our tests."], "caution": "Some of these results are doubtful; see the notes after them.", "structure": {"cell": {"a": 5.978, "b": 6.793, "c": 10.458, "alpha": 87.25, "beta": 78, "gamma": 77.06}, "sites": [["K", "2i", 0.0198, 0.1759, 0.1774], ["C", "2i", 0.2878, 0.498, 0.3558], ["C", "2i", 0.3309, 0.7847, 0.4787], ["P", "2i", 0.4289, 0.2651, 0.769], ["O", "2i", 0.19, 0.355, 0.3599], ["O", "2i", 0.259, 0.8829, 0.5814], ["O", "2i", 0.3878, 0.7945, 0.9157], ["O", "2i", 0.4078, 0.8861, 0.1632], ["N", "2i", 0.2163, 0.6408, 0.4538], ["N", "2i", 0.4698, 0.5202, 0.2588], ["N", "2i", 0.4767, 0.1942, 0.6109], ["H", "2i", 0.067, 0.6329, 0.5226], ["H", "2i", 0.3845, 0.8009, 0.0094], ["H", "2i", 0.3932, 0.0842, 0.5918], ["H", "2i", 0.4568, 0.9093, 0.8811], ["H", "2i", 0.4846, 0.5895, 0.8133], ["S", "2i", 0.0966, 0.3173, 0.8498]], "relaxed_in": "r²SCAN+rVV10", "starting_structure": "a calculated one from the Materials Project"}, "values": {"formation_energy_with_its_atom_put_in_its_element_eV": 3.9, "element_as": "graphite (space group P6_3/mmc)", "change_of_net_moment_muB": 0.0}, "ground_state": {"method": "r²SCAN+rVV10", "program": "dft", "energy_above_hull_meV_per_atom": 83, "magnetic_order": "none"}, "notes_on_the_results": {"notes": ["Of the sites that DFT relaxed, the cheapest is C1. With no atom moved, it would take 10.87 eV in a run without spin, and perhaps far less with spin.", "Relaxing moves the nearest atoms: 1 O by 0.17 Å outwards; 2 N by 0.01 to 1.12 Å inwards. That counts only the distance from the site, and the whole move is up to 1.56 Å. One N atom has left its own site and ends in the empty one. The distances that shorten by 0.4 Å or more, to under 3.6 Å, are 1 N–O from 2.27 to 1.24 Å, 1 N–N from 2.33 to 1.31 Å, 1 C–H from 2.04 to 1.10 Å, 1 H–K from 5.04 to 3.55 Å, 2 H–N from 3.24 to 2.05 Å, 1 H–P from 3.97 to 2.83 Å and 19 more, which may include new bonds. One further H atom moves by 1.7 Å.", "The crystal's gap in r²SCAN+rVV10 is 4.24 eV, and the vacancy leaves 2.0 empty states in it, about 3.0 eV above the valence band.", "A learned potential (PET-OMat) gave DFT its first guesses. It also pushed the atoms around this vacancy to look for other minima, and the lowest that it reached in that way led DFT to a higher form. 12 further starting structures for DFT had a new bond between two of the vacancy's anions, or one anion moved into the empty site. One of the second kind gave the lowest form. Also relaxed: C1 from a starting structure with bonded anions, 0.01 eV higher (its largest move is H's 1.94 Å and its shortest new contact is H–O at 0.97 Å); C2 from a starting structure with an anion in the empty site, 0.15 eV higher (its largest move is H's 1.45 Å and its shortest new contact is C–H at 1.09 Å); C2 from a pushed guess, 0.25 eV higher (its largest move is H's 2.48 Å, its shortest new contact is H–O at 0.97 Å and its highest filled level lies about 0.4 eV above the valence band); C1 from a pushed guess, 0.43 eV higher; C2 from a starting structure with bonded anions, 0.44 eV higher; C1 from a starting structure with an anion in the empty site, 0.51 eV higher; C2 from its first guess, 0.67 eV higher; C1 from its first guess, 0.72 eV higher; C1 from a starting structure with bonded anions, 0.87 eV higher; C1 from a starting structure with an anion in the empty site, 0.90 eV higher.", "The crystal lies above a mixture that has elemental C, so C's chemical potential in it may be above the element's, which would raise the energy by as much."]}, "run_times": {"this_property": ["The learned potential PET-OMat, relaxations of a supercell with a vacancy (101 atoms, 2 defect positions): 5.9 min on 16 vCPUs (AMD EPYC).", "r²SCAN+rVV10 relaxation in a fixed cell, 19 runs (8 k-points): from 34 s (102 atoms, 7 steps) to 2.6 min (101 atoms, 24 steps) on 16 vCPUs, summing to 26 min.", "r²SCAN+rVV10 single point, 42 runs: from 14 s (34 atoms, 54 k-points) to 1.8 min (101 atoms, 8 k-points, spin-polarised) on 16 vCPUs, summing to 27 min.", "Together these used 16 vCPU-hours.", "Its runs, timed or not, include those on the perfect crystal, but not any shared ones behind its element's energy."]}}